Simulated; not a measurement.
{"formula": "CrN", "space_group": "Fm-3m", "property": "the band gap in LAK, TASK, mTASK or HLE17, semilocal stand-ins for a hybrid", "method": {"name": "a meta-GGA made for gaps, starting from the crystal as relaxed in r²SCAN", "program": "VASP 6.6.1", "settings": {"functional": "HLE17"}, "run_in": "HLE17", "in_general": "Each meta-GGA is self-consistent on the ground state's structure and magnetic order, without spin–orbit coupling. In our tests against measured gaps, mean errors for s–p semiconductors and wide-gap insulators were: TASK +0.1 and −0.5 eV, mTASK +0.4 and +0.5, LAK −0.2 and −2.4, HLE17 −0.3 and −1.7, and r²SCAN −0.6 and −2.5. All were low for oxides with empty d shells, and TASK averaged −0.7 in oxides and fluorides. VASP gives the levels, and our own scripts find the band edges. Any check in GPAW calls Libxc through a wrapper of our own for LAK and HLE17, and makes some of its PAW files afresh.", "caveats": ["HLE17's authors scaled its exchange and correlation empirically, partly to match semiconductors' measured band gaps, and this crystal may have been among those used."]}, "values": {"band_gap_in_HLE17_in_eV": 0.35, "excess_of_the_least_direct_gap_over_the_band_gap_in_HLE17_in_eV": 0.29}, "structure": {"cell": {"a": 4.142}, "sites": [["Cr", "4a", 0, 0, 0], ["N", "4b", 0.5, 0.5, 0.5]], "relaxed_in": "r²SCAN", "starting_structure": "a measured one from the Crystallography Open Database"}, "notes_on_the_results": {"notes": ["Band gap in HLE17, by VASP, on the structure and in the magnetic order that r²SCAN gave: 0.35 eV, indirect. The least direct gap is 0.64 eV. That is in the zone of the magnetic cell, which is 4 times as large as the crystal's primitive cell and folds its bands.", "Band gap in r²SCAN itself, by our DFT code in the ground state: 0.28 eV, indirect.", "Moments within atomic spheres in HLE17: Cr 2.56 μB (r²SCAN has 2.33)."]}, "run_times": {"this_calculation": ["VASP, HLE17 ground state and band-edge search, including its r²SCAN start (8 atoms, 240 k-points, spin-polarised): 17 min on 16 vCPUs (AMD EPYC)."]}}